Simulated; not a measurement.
{"formula": "C7H14MnO12", "space_group": "P-1", "property": "refractive index and optical absorption", "method": {"name": "r²SCAN+U+rVV10 by independent particles, moved to HSE06's gap, without excitons, local fields, phonons or spin–orbit coupling", "program": "dft", "known_error": "We have no test on magnets, and in our tests on 54 other crystals with direct gaps over 1.2 eV, it missed the refractive index measured below the gap by 3% on average."}, "notes": ["In a magnet one shift for all transitions is crude, and those within an ion's own shell, which colour many such crystals, are missing.", "The onsets share the error of HSE06's gap. In our tests on eight chalcogenides of divalent manganese, HSE06 missed the measured gap by 0.3 eV on average, and was about 1 eV too narrow in the one oxide.", "Coordinates of k are in the reciprocal axes of the conventional cell.", "The remaining notes are on the crystal's structure and ground state.", "In our tests on oxides of divalent Mn or Ni, the gap in r²SCAN with a U was mostly too narrow, by up to 1.8 eV.", "r²SCAN+U+rVV10 can choose the wrong magnetic order, or give one to a crystal that really has none."], "values": {"refractive_index_at_long_wavelengths": 1.66, "electronic_permittivity": 2.76, "refractive_index_at_589_nm": 1.7, "refractive_index_at_589_nm_by_polarisation": {"at 29° from a": 1.48, "at 40° from c": 1.71, "at 13° from b": 1.9}, "birefringence_at_long_wavelengths": 0.363, "birefringence_at_589_nm": 0.421, "abbe_number": 19, "onset_of_direct_absorption_at_1_per_μm_eV": 3.1, "onset_above_band_gap_eV": 0.01, "onset_of_direct_absorption_at_10_per_μm_eV": 4.6, "direct_absorption_at_589_nm_per_μm": 0, "efficiency_of_an_ideal_solar_cell_0.5_μm_thick_by_direct_absorption_percent": 2.6}, "structure": {"cell": {"a": 7.249, "b": 9.976, "c": 10.147, "alpha": 61.63, "beta": 76.85, "gamma": 69.09}, "sites": [["Mn", "2i", 0.1811, 0.2403, 0.132], ["H", "2i", -0.0082, 0.8358, 0.2084], ["H", "2i", 0.0234, 0.9619, 0.6694], ["H", "2i", 0.0694, 0.8337, 0.6113], ["H", "2i", 0.1389, 0.8601, 0.9667], ["H", "2i", 0.2657, 0.9935, 0.0465], ["H", "2i", 0.2821, 0.5494, 0.6273], ["H", "2i", 0.2668, 0.7057, 0.7947], ["H", "2i", 0.3606, 0.8388, 0.9483], ["H", "2i", 0.3582, 0.1681, 0.3947], ["H", "2i", 0.4021, 0.9235, 0.18], ["H", "2i", 0.4091, 0.4375, 0.9133], ["H", "2i", 0.4058, 0.3077, 0.8679], ["H", "2i", 0.4728, 0.0369, 0.3389], ["H", "2i", 0.4854, 0.6893, 0.7932], ["C", "2i", 0.06, 0.58, 0.1485], ["C", "2i", 0.078, 0.7248, 0.2901], ["C", "2i", 0.1279, 0.7187, 0.4222], ["C", "2i", 0.126, 0.5897, 0.2731], ["C", "2i", 0.2368, 0.5644, 0.5254], ["C", "2i", 0.2778, 0.4358, 0.4987], ["C", "2i", 0.3808, 0.267, 0.6039], ["O", "2i", 0.0037, 0.7102, 0.0362], ["O", "2i", 0.0542, 0.8462, 0.705], ["O", "2i", 0.0759, 0.839, 0.4471], ["O", "2i", 0.0579, 0.4465, 0.1704], ["O", "2i", 0.2336, 0.9213, 0.9313], ["O", "2i", 0.2233, 0.4465, 0.3749], ["O", "2i", 0.299, 0.0178, 0.1202], ["O", "2i", 0.388, 0.1486, 0.3048], ["O", "2i", 0.3933, 0.6262, 0.8304], ["O", "2i", 0.4064, 0.3255, 0.9547], ["O", "2i", 0.4006, 0.16, 0.566], ["O", "2i", 0.4361, 0.2507, 0.7205]], "relaxed_in": "r²SCAN+U+rVV10 (U = 1.7 eV on Mn)", "starting_structure": "a measured one from the Crystallography Open Database"}, "ground_state": {"method": "r²SCAN+U+rVV10", "program": "dft", "energy_above_hull_meV_per_atom": 110, "magnetic_order": "antiferromagnetic"}, "notes_on_the_results": {"notes": ["Every transition is moved up by 1.09 eV, which makes the least direct gap 3.10 eV, as in HSE06. That is also its band gap.", "The transition across r²SCAN+U+rVV10's least direct gap, at the zone-boundary point k = (0, 0, 0.5), is forbidden or nearly so: its Kane energy 2|p|²/m is under 0.01 eV. The first transition at that point whose mean Kane energy is 1 eV or more lies 2.74 eV higher.", "Some polarisation reaches 1 per μm at 3.10 eV, and at 4.71 eV all of them do, a spread of 1.60 eV. The first polarisation lies at 29° from b and the last at 31° from a, 84° apart. In between, the strongest absorption falls back to 0.12 per μm, at 3.82 eV.", "Up to 10 eV, the mean ε₂, smoothed by 0.1 eV, has peaks of 2.1 at 4.7 eV, 2.1 at 5.3 eV, 1.7 at 6.3 eV and 1.7 at 8.9 eV.", "Sunlight (AM1.5G) offers 1.4 mA/cm² above the band gap of 3.10 eV, of which a film 500 nm thick on a mirror, with no reflection at its front, absorbs 1.0. With only the radiative loss of a perfect absorber with that gap, a film's efficiency would be 2.6%.", "The remaining notes are on the crystal's structure and ground state.", "Its volume ends 5% smaller than in the measured structure from which it began. The calculation leaves out thermal and zero-point expansion."]}, "run_times": {"this_property": ["HSE06 single point with band energies (68 atoms, 12 k-points, bands at 6 k-points, spin-polarised): 2.6 min on 32 vCPUs (Intel Xeon).", "r²SCAN+U+rVV10 single point with independent-particle optics (68 atoms, 80 k-points, 293 bands, k·p interpolation between the k-points, spin-polarised): 10 min on 16 vCPUs (Intel Xeon).", "r²SCAN+U+rVV10 single point with independent-particle optics (68 atoms, 80 k-points, 1 k-point for the optics, 96 empty bands, spin-polarised): 6.8 min on 16 vCPUs (Intel Xeon).", "Together these used 6.0 vCPU-hours."]}}